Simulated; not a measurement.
{"formula": "LiScSi2O6", "space_group": "C2/c", "property": "elastic stiffness", "method": {"name": "r²SCAN, from the stresses under strains of about 1% with the atoms relaxed, at 0 K", "program": "dft", "known_error": "In our tests of r²SCAN on semiconductors and insulators without moments, the bulk modulus was typically 6% from the measured one (167 crystals), and the shear modulus 4%, mostly too high (57)."}, "notes": ["The constants are the independent ones, in Voigt's notation, with x along a and y in the plane of a and b.", "The first three moduli are a polycrystal's, as Hill's means of Reuss's and Voigt's bounds, and they give the sound speeds and the Debye temperature. The hydrostatic bulk modulus is a single crystal's, in the limit of zero pressure. The minimum conductivity is Cahill's estimate of what vibrations alone would carry in the same solid fully disordered, at high temperature, and isn't the crystal's.", "An elastically stable crystal can still have unstable vibrations.", "The remaining notes are on the crystal's structure and ground state.", "The gap in r²SCAN is typically 20 to 30% too narrow, by our tests."], "structure": {"cell": {"a": 9.783, "b": 8.986, "c": 5.359, "beta": 110.36}, "sites": [["Li", "4e", 0, 0.2545, 0.25], ["Sc", "4e", 0, 0.6065, 0.25], ["Si", "8f", 0.2002, 0.0866, 0.7225], ["O", "8f", 0.1212, 0.4159, 0.1583], ["O", "8f", 0.1279, 0.2483, 0.6499], ["O", "8f", 0.1455, 0.0102, 0.948]], "relaxed_in": "r²SCAN", "starting_structure": "a measured one from the Crystallography Open Database"}, "values": {"bulk_modulus_GPa": 112, "shear_modulus_GPa": 66.1, "young_modulus_GPa": 166, "poisson_ratio": 0.25, "elastically_stable": true, "elastic_constants_GPa": {"C11": 149, "C12": 86.7, "C13": 55.2, "C22": 169, "C23": 77.0, "C33": 288, "C44": 74.6, "C55": 64.6, "C66": 84.9, "C15": 17.8, "C25": 7.8, "C35": -2.3, "C46": -4.9}, "density_g_per_cm3": 3.07, "hydrostatic_bulk_modulus_GPa": 108, "bulk_modulus_bounds_GPa": [108, 116], "shear_modulus_bounds_GPa": [61.6, 70.6], "universal_anisotropy_index": 0.8, "bulk_over_shear_modulus": 1.7, "young_moduli_along_x_y_z_GPa": [100, 111, 250], "linear_compressibilities_along_x_y_z_per_TPa": [4.59, 2.79, 1.83], "longitudinal_sound_speed_km_per_s": 8.08, "transverse_sound_speed_km_per_s": 4.64, "mean_sound_speed_km_per_s": 5.16, "debye_temperature_K": 689, "minimum_lattice_thermal_conductivity_W_per_m_K": 1.9}, "measured": ["Measured: bulk modulus 111 GPa (clinopyroxene HT-C2/c)."], "ground_state": {"method": "r²SCAN", "program": "dft", "energy_above_hull_meV_per_atom": 0, "magnetic_order": "none"}, "run_times": {"this_property": ["r²SCAN relaxation in a fixed cell for the elastic constants, 9 runs (20 atoms, 90 k-points): from 21 s to 70 s (both of those: 5 steps) on 4 vCPUs, summing to 6.5 min."]}}